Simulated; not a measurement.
{"formula": "GaP", "crystal": "GaP", "space_group": "F-43m", "property": "how much a point defect lowers the lattice thermal conductivity", "of": {"defect": "Si between the atoms", "charge": 2, "unpaired_electrons": 0, "masses_amu": {"Si": 28.1}, "1e20_per_cm3_as_percent_of_the_atoms": 0.2}, "series": ["Defects between the atoms in GaP, at a charge of +2, as scatterers of heat", "Si between the atoms in GaP, at each charge, as a scatterer of heat", "Si between the atoms in different crystals, at a charge of +2, as a scatterer of heat"], "method": {"programs": "VASP 6.6.1 for the forces, phono3py 4.13 for three-phonon scattering and the Boltzmann equation, FourPhonon 1.3 for four-phonon scattering, and our own scripts for the sum over the three lowest branches, isotope scattering (by Tamura's formula), relaxations, force constants and T-matrix", "steps": ["The defect's spin and starting structure were taken from a separate search of ours in VASP, among several structures.", "It was relaxed in r²SCAN in supercells of 64 and 216 sites, and from r²SCAN's structure in HSE06 and in PBEsol in 64, each at that method's own lattice constants, in a uniform background charge. Since one k-point can distort a defect in the small supercell, r²SCAN relaxed it there with 4 symmetric ones, and the force that one alone then leaves was taken out of the other two methods' relaxations. Its distances and stretching constants are given for the large supercell in r²SCAN, and for the small one in the other two.", "In each of those, force constants were calculated for the guest and its first neighbours, and for any far-moved or spin-bearing atoms and their neighbours, by moves of ±0.02 Å, with symmetry used for equivalent atoms. HSE06 and PBEsol take the change from the small supercell to the large one from r²SCAN. Further out, to about 11 Å, the change in the force constants comes from the defect's strain and the pure crystal's third-order constants.", "Each phonon's rate of scattering is the T-matrix's, which holds to all orders for one defect in an endless crystal (after Mingo and others, 2010). It's averaged over the defect's orientations, multiplied by the concentration, and added to the phonon's other rates. A rate that is given for a frequency is a weighted mean over the phonons within about 12% of it, each scaled to it as the fourth power (or within about 20% and as the square, for the pure crystal's). So near a sharp resonance it can be far from the rate at that very frequency. Mass and bonds interfere, so their separate parts don't add up to the whole. A resonance here is a frequency at which one scattering channel's phase shift rises through an odd multiple of π/2, where that channel scatters as strongly as it can. It may be sharp or very broad, and is counted only if the shift goes on by at least 0.1π before it falls back. The shifts are found with the crystal's spectrum smoothed over about 0.2% of its highest frequency, so a resonance that needs a sharper feature of that spectrum, such as a flat band's edge, isn't counted. In 200 tests on coarser grids of frequencies and wavevectors, 96% gave the same result within 3%. In the others the lowest resonance moved by up to 60%, or was found on only one grid.", "The pure crystal was relaxed in each method, at 0 K and with no thermal expansion. HSE06's was relaxed in r²SCAN with the hybrid's change in the forces and stress added, as found in a supercell of 64 atoms.", "Its harmonic force constants come from moving each atom by ±0.02 Å, in r²SCAN in a supercell of 216 atoms. HSE06's and PBEsol's are those, plus the method's own difference from r²SCAN in 64 atoms. Each supercell has one k-point, away from Γ, and a cutoff of 420 eV. The host's Ga has its d shell in the PAW core. The dipoles' long-range part has VASP's Born charges in PBEsol, and the electronic permittivity in r²SCAN from our DFT code. It's multiplied by 1.02 in HSE06 and 0.89 in PBEsol, as fitted to their distant force constants.", "Its third- and fourth-order constants were fitted to the forces in small, randomly shaken supercells, in r²SCAN and in PBEsol. HSE06 has no fit of its own. It takes r²SCAN's, with the third order multiplied by 1.01, the ratio of the two methods' cubic forces in one shaken supercell.", "The conductivity is the lattice's alone, with three-phonon, four-phonon and natural isotope scattering, and is a mean over directions unless one is named. Relaxation times were summed over a mesh of 29,791 wavevectors, except in the three lowest branches, which our own script summed over 6,000 distinct ones that crowd towards Γ. There the three- and four-phonon rates are interpolated, with the three-phonon ones near Γ calculated on meshes two and four times as fine. For longer waves than were calculated, both are taken to fall as the square of the frequency. What the full solution of the Boltzmann equation adds to the relaxation times' result was taken from a mesh of 9,261 wavevectors, and the tunnelling between branches was added."], "known_error": "This method missed our pass mark against measurements at 300 K. For 11 impurities that give few free carriers, r²SCAN's added thermal resistivity is typically off by a factor of 1.6, either way, where the mark was 1.5. The worst three are off by 2.5 to 3, and the conductivity itself typically by 22%. Of 21 pairs of their samples that differ clearly, 15 are in the right order. A twelfth impurity gave no result. No interstitial is in that check. It's much worse for dopants that give free carriers. For five in Si, 3C-SiC and GaN, the measured added resistivity is typically four times r²SCAN's, and can be far more, probably because the carriers' own scattering is left out. So these values aren't those of a crystal with that many free carriers. The change in the force constants is cut off beyond the nearest atoms, in every method alike. Against r²SCAN's own forces for a frozen sound wave, on ten dopants, that put the bonds' part of the scattering off by about 10% in the middle of the acoustic band, and by a typical factor of 1.5 (2.7 at worst) at the lowest frequencies tested, either way. Against published calculations of 12 defects, r²SCAN's added resistivity is within 40% for nine. For three shallow dopants it's about two to four times smaller than theirs, which we haven't explained."}, "results": {"r²SCAN": {"mean_conductivity_at_300_K_without_free_carriers_W_per_m_K": {"pure": 103, "1e17 per cm³": 103, "1e18 per cm³": 101, "1e19 per cm³": 89.6, "1e20 per cm³": 54.3, "1e21 per cm³": 25.0}, "defects_per_cm3_that_lower_it_by": {"a tenth": 7.3e+18, "half": 1.2e+20}, "with_1e20_defects_per_cm3": {"fall_at_300_K_percent": 47, "added_thermal_resistivity_at_300_K_m_K_per_kW": 8.7, "conductivity_at_300_K_with_part_of_the_scattering_W_per_m_K": {"the change of the bonds alone, as if the guest had no mass": 58.4}, "other_conductivities_W_per_m_K": {"at 200 K": {"pure": 173, "with_defects": 79.9}, "at 400 K": {"pure": 71.1, "with_defects": 41.8}, "at 600 K": {"pure": 42.1, "with_defects": 28.7}, "with boundaries that limit free paths to 20 nm, at 300 K": {"pure": 8.03, "with_defects": 5.89}, "with boundaries that limit free paths to 100 nm, at 300 K": {"pure": 22.3, "with_defects": 12.8}, "with boundaries that limit free paths to 1000 nm, at 300 K": {"pure": 58.9, "with_defects": 29.5}}, "below_which_half_of_the_heat_is_carried_by_relaxation_times_at_300_K": {"frequency_THz": {"pure": 2.1}, "free_path_nm": {"pure": 770}}, "mean_scattering_rates_of_phonons_at_300_K_per_ns": {"0.5 THz": {"by_the_defects": 0.0045, "by_their_bonds_alone": 0.0029, "in_the_pure_crystal": 0.77}, "1 THz": {"by_the_defects": 0.088, "by_their_bonds_alone": 0.051, "in_the_pure_crystal": 5.0}, "1.5 THz": {"by_the_defects": 0.75, "by_their_bonds_alone": 0.44, "in_the_pure_crystal": 3.6}, "2 THz": {"by_the_defects": 5.4, "by_their_bonds_alone": 3.6, "in_the_pure_crystal": 3.9}, "3 THz": {"by_the_defects": 75, "by_their_bonds_alone": 71, "in_the_pure_crystal": 28}, "4 THz": {"by_the_defects": 110, "by_their_bonds_alone": 97, "in_the_pure_crystal": 160}}}, "lowest_resonance": "none up to 4.2 THz, below which over 90% of the pure crystal's heat is carried", "the_guest's_neighbours": [{"to": "4 P", "distance_Å": 2.36, "stretching_constant_eV_per_Å2": 3.7}, {"to": "6 Ga", "distance_Å": 2.9, "stretching_constant_eV_per_Å2": 2.5}], "principal_stiffnesses_against_moving_that_atom_alone_eV_per_Å2": {"Si": [8.5, 8.5, 8.5]}}, "HSE06": {"mean_conductivity_at_300_K_without_free_carriers_W_per_m_K": {"pure": 113, "1e17 per cm³": 113, "1e18 per cm³": 111, "1e19 per cm³": 97.9, "1e20 per cm³": 58.6, "1e21 per cm³": 27.0}, "defects_per_cm3_that_lower_it_by": {"a tenth": 6.9e+18, "half": 1.1e+20}, "with_1e20_defects_per_cm3": {"fall_at_300_K_percent": 48, "added_thermal_resistivity_at_300_K_m_K_per_kW": 8.2, "conductivity_at_300_K_with_part_of_the_scattering_W_per_m_K": {"the change of the bonds alone, as if the guest had no mass": 63.4}, "other_conductivities_W_per_m_K": {"at 200 K": {"pure": 189, "with_defects": 86.3}, "at 400 K": {"pure": 78.3, "with_defects": 45.2}, "at 600 K": {"pure": 46.7, "with_defects": 31.3}, "with boundaries that limit free paths to 20 nm, at 300 K": {"pure": 8.41, "with_defects": 6.1}, "with boundaries that limit free paths to 100 nm, at 300 K": {"pure": 23.6, "with_defects": 13.3}, "with boundaries that limit free paths to 1000 nm, at 300 K": {"pure": 63.2, "with_defects": 31.0}}, "below_which_half_of_the_heat_is_carried_by_relaxation_times_at_300_K": {"frequency_THz": {"pure": 2.1}, "free_path_nm": {"pure": 840}}, "mean_scattering_rates_of_phonons_at_300_K_per_ns": {"0.5 THz": {"by_the_defects": 0.0038, "by_their_bonds_alone": 0.0023, "in_the_pure_crystal": 0.75}, "1 THz": {"by_the_defects": 0.078, "by_their_bonds_alone": 0.042, "in_the_pure_crystal": 4.4}, "1.5 THz": {"by_the_defects": 0.68, "by_their_bonds_alone": 0.39, "in_the_pure_crystal": 3.4}, "2 THz": {"by_the_defects": 4.9, "by_their_bonds_alone": 3.2, "in_the_pure_crystal": 3.5}, "3 THz": {"by_the_defects": 73, "by_their_bonds_alone": 69, "in_the_pure_crystal": 24}, "4 THz": {"by_the_defects": 120, "by_their_bonds_alone": 100, "in_the_pure_crystal": 120}}}, "lowest_resonance": "none up to 4.2 THz, below which over 90% of the pure crystal's heat is carried", "the_guest's_neighbours": [{"to": "4 P", "distance_Å": 2.36, "stretching_constant_eV_per_Å2": 3.7}, {"to": "6 Ga", "distance_Å": 2.88, "stretching_constant_eV_per_Å2": 2.8}], "principal_stiffnesses_against_moving_that_atom_alone_eV_per_Å2": {"Si": [8.7, 8.7, 8.7]}}, "PBEsol": {"mean_conductivity_at_300_K_without_free_carriers_W_per_m_K": {"pure": 98.3, "1e17 per cm³": 98.1, "1e18 per cm³": 96.6, "1e19 per cm³": 84.9, "1e20 per cm³": 50.7, "1e21 per cm³": 23.9}, "defects_per_cm3_that_lower_it_by": {"a tenth": 6.8e+18, "half": 1.1e+20}, "with_1e20_defects_per_cm3": {"fall_at_300_K_percent": 48, "added_thermal_resistivity_at_300_K_m_K_per_kW": 9.6, "conductivity_at_300_K_with_part_of_the_scattering_W_per_m_K": {"the change of the bonds alone, as if the guest had no mass": 55.5}, "other_conductivities_W_per_m_K": {"at 200 K": {"pure": 168, "with_defects": 75.3}, "at 400 K": {"pure": 66.4, "with_defects": 38.7}, "at 600 K": {"pure": 38.3, "with_defects": 26.3}, "with boundaries that limit free paths to 20 nm, at 300 K": {"pure": 8.13, "with_defects": 5.86}, "with boundaries that limit free paths to 100 nm, at 300 K": {"pure": 22.0, "with_defects": 12.3}, "with boundaries that limit free paths to 1000 nm, at 300 K": {"pure": 56.3, "with_defects": 27.2}}, "below_which_half_of_the_heat_is_carried_by_relaxation_times_at_300_K": {"frequency_THz": {"pure": 2.0}, "free_path_nm": {"pure": 760}}, "mean_scattering_rates_of_phonons_at_300_K_per_ns": {"0.5 THz": {"by_the_defects": 0.006, "by_their_bonds_alone": 0.004, "in_the_pure_crystal": 0.88}, "1 THz": {"by_the_defects": 0.13, "by_their_bonds_alone": 0.072, "in_the_pure_crystal": 3.4}, "1.5 THz": {"by_the_defects": 1.2, "by_their_bonds_alone": 0.71, "in_the_pure_crystal": 3.5}, "2 THz": {"by_the_defects": 12, "by_their_bonds_alone": 7.8, "in_the_pure_crystal": 5.6}, "3 THz": {"by_the_defects": 85, "by_their_bonds_alone": 83, "in_the_pure_crystal": 32}, "4 THz": {"by_the_defects": 100, "by_their_bonds_alone": 90, "in_the_pure_crystal": 110}}}, "lowest_resonance": "none up to 4 THz, below which over 90% of the pure crystal's heat is carried", "the_guest's_neighbours": [{"to": "4 P", "distance_Å": 2.37, "stretching_constant_eV_per_Å2": 3.9}, {"to": "6 Ga", "distance_Å": 2.88, "stretching_constant_eV_per_Å2": 2.5}], "principal_stiffnesses_against_moving_that_atom_alone_eV_per_Å2": {"Si": [8.5, 8.5, 8.5]}}}, "agreement": "At 300 K, 1e20 of these defects per cm³ lower the mean conductivity by 47% in r²SCAN, 48% in HSE06 and 48% in PBEsol. So the methods agree closely on the added resistivity, whose largest value is 1.16 times the smallest. None of them has a resonance in the range that was searched.", "structure": {"host": {"cell_in_Å": {"r²SCAN": {"a": 5.467}, "HSE06": {"a": 5.463}, "PBEsol": {"a": 5.474}}, "sites_in_r²SCAN": [["Ga", "4a", 0.0, 0.0, 0.0], ["P", "4c", 0.25, 0.25, 0.25]], "starting_structure": "a measured one from the Crystallography Open Database"}, "the_guest's_place_in_r²SCAN_as_fractions_of_the_cell": [0.5, 0.0, 0.0], "nearby_atoms_in_r²SCAN_in_Å_from_the_guest_with_x_along_a_and_y_in_the_plane_of_a_and_b": [["Si", 0.0, 0.0, 0.0], ["P", -1.36, 1.36, 1.36], ["P", 1.36, -1.36, 1.36], ["P", -1.36, -1.36, -1.36], ["P", 1.36, 1.36, -1.36], ["Ga", -2.9, 0.0, 0.0], ["Ga", 0.0, 2.9, 0.0], ["Ga", 0.0, 0.0, 2.9], ["Ga", 0.0, -2.9, 0.0], ["Ga", 2.9, 0.0, 0.0], ["Ga", 0.0, 0.0, -2.9]]}, "notes": {"on all the methods": ["These values are for this defect alone, spread at random, with no clusters or precipitates. The higher concentrations may be far more than the crystal can dissolve.", "A charged defect comes with free carriers or with other defects that balance its charge, and their own scattering is left out, as is any heat that carriers conduct. For a shallow dopant, the free carriers can scatter more than the dopant does.", "The charge's pull on the ions is included only within the supercell. In 16 tests in r²SCAN, carrying it on to 11 Å by Coulomb's law typically raised the added resistivity by about 10% (from −4 to +21%), so it's probably a little low here, unless other charges screen that pull. The rates at the lowest frequencies typically rose by half, and at most nearly threefold, while some others fell. In 56 more tests it moved the lowest resonance by over 10% in about a tenth, and at most by a factor of two.", "Spin–orbit coupling is left out.", "In r²SCAN, the added resistivity at 1e20 per cm³ changes by under 0.1% without the finest mesh of wavevectors, by relaxation times.", "In the small supercell, one k-point leaves a force of up to 0.11 eV/Å in r²SCAN on the structure that was relaxed with several. So the defect feels its periodic images strongly there, and the other methods' differences from r²SCAN are less sure.", "The pure crystal's own force constants and scattering rates were calculated once beforehand, in 113 core-hours, which the runs below leave out.", "VASP prints its BRMIX warning once in a charged cell's first, rough run, since that starts from neutral atoms' density. That one is harmless."]}, "run_times": ["r²SCAN relaxation in VASP, 2 runs (65 to 217 atoms): 333 to 756 s each on 32 vCPUs (AMD EPYC).", "r²SCAN relaxation in VASP (65 atoms): 76 s on 16 vCPUs (Intel Xeon).", "r²SCAN force constants in VASP (65 atoms): 582 s on 16 vCPUs (AMD EPYC).", "the change in the force constants, and the supercell's stability, 4 runs: 1 to 2 s each on 4 vCPUs (AMD EPYC, Intel Xeon).", "r²SCAN force constants in VASP, 3 runs (217 atoms): 1,036 to 1,122 s each on 32 vCPUs (AMD EPYC, Intel Xeon).", "the T-matrix, and the Boltzmann equation in phono3py, 3 runs: 288 to 354 s each on 16 vCPUs (AMD EPYC, Intel Xeon).", "the scattering's phase shifts, for any resonances, 3 runs: 80 to 93 s each on 16 vCPUs (AMD EPYC, Intel Xeon).", "HSE06 relaxation in VASP (65 atoms): 519 s on 16 vCPUs (Intel Xeon).", "HSE06 force constants in VASP (65 atoms): 2,022 s on 16 vCPUs (Intel Xeon).", "PBEsol relaxation in VASP (65 atoms): 63 s on 16 vCPUs (AMD EPYC).", "PBEsol force constants in VASP (65 atoms): 226 s on 16 vCPUs (AMD EPYC)."]}